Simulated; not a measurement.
{"formula": "C6H4F2", "space_group": "P2_1/c", "property": "electric field gradients and quadrupole couplings", "method": {"name": "r²SCAN+rVV10", "program": "dft", "known_error": "In our tests on 74 crystals, 83 quadrupole couplings of various elements lay typically 10% from the measured ones, and within 25% four times in five, though small ones can be far off."}, "notes": ["The gradients are for atoms at rest. Vzz is the tensor's principal value of largest size. A coupling is the size of eQVzz/h, for the isotope's tabulated quadrupole moment Q (Stone, IAEA, INDC(NDS)-0833, 2021). A site's number counts its element's sites in the structure's order.", "Our tests had no ²H. Where water or a CH₃, NH₃ or NH₄ group turns, a measured coupling is an average, and can be far smaller.", "The remaining notes are on the crystal's structure and ground state.", "In a crystal of molecules, the gap in r²SCAN+rVV10 was typically 35 to 45% narrower than by G₀W₀ in our tests."], "caution": "Some of these results are doubtful; see the notes after them.", "values": {"sites": {"C1": {"Vzz_1e21_V_per_m2": 2.37, "asymmetry": 0.13}, "C2": {"Vzz_1e21_V_per_m2": -4.22, "asymmetry": 1.0}, "C3": {"Vzz_1e21_V_per_m2": 2.4, "asymmetry": 0.14}, "H1": {"Vzz_1e21_V_per_m2": 2.89, "asymmetry": 0.06, "Vzz_axis": "towards a neighbouring C", "isotope": "2H", "quadrupole_coupling_size_MHz": 0.2, "highest_NQR_line_MHz": 0.153}, "H2": {"Vzz_1e21_V_per_m2": 2.89, "asymmetry": 0.07, "Vzz_axis": "towards a neighbouring C", "isotope": "2H", "quadrupole_coupling_size_MHz": 0.199, "highest_NQR_line_MHz": 0.153}, "F": {"Vzz_1e21_V_per_m2": 27.4, "asymmetry": 0.17}}}, "structure": {"cell": {"a": 5.744, "b": 6.085, "c": 6.877, "beta": 100.75}, "sites": [["C", "4e", 0.0612, 0.204, 0.0896], ["C", "4e", 0.1659, 0.66, 0.5108], ["C", "4e", 0.2314, 0.0398, 0.1005], ["H", "4e", 0.1043, 0.1367, 0.6569], ["H", "4e", 0.4104, 0.0654, 0.1799], ["F", "4e", 0.3314, 0.6792, 0.0245]], "relaxed_in": "r²SCAN+rVV10", "starting_structure": "a measured one from the Crystallography Open Database"}, "ground_state": {"method": "r²SCAN+rVV10", "program": "dft", "energy_above_hull_meV_per_atom": 253, "magnetic_order": "none"}, "notes_on_the_results": {"notes": ["Where the asymmetry is near 1, Vzz's sign and axis say little.", "The remaining notes are on the crystal's structure and ground state.", "Its volume ends 12% smaller and its cell's b ends 7% shorter than in the measured structure from which it began. The calculation leaves out thermal and zero-point expansion."]}, "run_times": {"this_property": ["r²SCAN+rVV10 single point with electric field gradients (24 atoms, 160 k-points): 5 s on 16 vCPUs (AMD EPYC)."]}}